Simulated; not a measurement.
{"formula": "La4Mg3Al", "space_group": "R-3m", "property": "relaxed structure and formation energy", "method": {"name": "r²SCAN", "program": "dft", "known_error": "On alloys and other crystals with few anions or none in our tests, it missed measured formation enthalpies by 0.05 eV per atom and volumes by 1.5% on average. Its competing phases and elements may have used one too. Put on one zero, their energies agreed within 0.13 meV per atom in nine of ten, but about one magnetic run in fifty ended in another state."}, "notes": ["A learned potential took the relaxation's first steps, and DFT finished it. No distortion of lower symmetry was looked for, except any that an order of spins or orbitals brings, so the crystal may be unstable against one.", "The hull is built from a list of measured and predicted phases of these elements, in the same method. Most of those were relaxed by a learned potential and then loosely by DFT, which in a few left the potential's cell as it was.", "The states at the Fermi level are averaged over about 0.1 eV.", "A label such as La1 counts that element's sites, in the structure's order.", "The formation energy is relative to double hcp La, hcp Mg and fcc Al.", "Our list of phases has no other structure of this formula, so none was compared."], "structure": {"cell": {"a": 5.552, "c": 27.278}, "sites": [["La", "6c", 0, 0, 0.1285], ["La", "6c", 0, 0, 0.3787], ["Mg", "3a", 0, 0, 0], ["Mg", "6c", 0, 0, 0.2533], ["Al", "3b", 0, 0, 0.5]], "relaxed_in": "r²SCAN", "before_relaxation": {"source": "a calculated one from the Alexandria database", "space_group": "R-3m", "cell": {"a": 5.528, "c": 27.151}, "sites": [["La", "6c", 0, 0, 0.1279], ["La", "6c", 0, 0, 0.3782], ["Mg", "3a", 0, 0, 0], ["Mg", "6c", 0, 0, 0.2528], ["Al", "3b", 0, 0, 0.5]]}}, "values": {"formation_energy_eV_per_atom": -0.194, "energy_above_hull_meV_per_atom": 17, "cohesive_energy_eV_per_atom": 3.25, "band_gap_eV": 0.0, "states_at_fermi_level_per_eV_per_atom": 1.09, "unenhanced_sommerfeld_coefficient_mJ_per_K2_per_mol_of_atoms": 2.57, "density_g_per_cm3": 4.48, "volume_Å3_per_atom": 30.34, "magnetic_order": "none", "dimensions_of_bonding": 3, "is_polar": false, "nearest_neighbours_Å": {"La–Al": 3.31, "La–Mg": 3.34}, "neighbours": {"La1": "3 Al at 3.37 Å, 5 Mg (1 at 3.41, 3 at 3.47 and 1 at 3.51 Å) and 6 La (3 at 3.82 and 3 at 3.93 Å)", "La2": "1 Al at 3.31 Å, 7 Mg (3 at 3.34, 1 at 3.42 and 3 at 3.44 Å) and 3 La at 3.93 Å", "Mg1": "8 La (6 at 3.44 and 2 at 3.51 Å)", "Mg2": "8 La at 3.34 to 3.47 Å", "Al": "8 La (2 at 3.31 and 6 at 3.37 Å) [cube]"}, "shortest_distances_of_other_pairs_Å": {"Mg–Mg": 3.88, "Mg–Al": 3.98}, "lowest_mixture_of_other_formulas": [{"formula": "LaMg2", "space_group": "Fd-3m", "share_of_atoms": 0.562, "formation_energy_eV_per_atom": -0.15, "structure_is_from": "the Materials Project"}, {"formula": "La3Al", "space_group": "P6_3/mmc", "share_of_atoms": 0.375, "formation_energy_eV_per_atom": -0.259, "structure_is_from": "the Materials Project"}, {"formula": "LaAl", "space_group": "Cmcm", "share_of_atoms": 0.062, "formation_energy_eV_per_atom": -0.466, "structure_is_from": "the Materials Project"}], "energy_above_that_mixture_meV_per_atom": 17}, "notes_on_the_results": {"notes": ["The relaxed crystal is itself among the listed phases, one from Alexandria.", "No lower state came from starting with parallel or opposed spins."]}, "run_times": {"relaxation_and_ground_state": ["The learned potential PET-MAD, first guess at the structure, which DFT may not use (8 atoms): 10 s on 4 vCPUs (AMD EPYC).", "r²SCAN single point, 11 runs: from 9 s (8 atoms, 196 k-points, light settings) to 40 s (8 atoms, 196 k-points, spin-polarised, light settings) on 4 vCPUs, summing to 3.7 min.", "r²SCAN relaxation (8 atoms, 196 k-points, 5 steps): 23 s on 4 vCPUs (Intel Xeon Platinum 8488C).", "r²SCAN single point with band energies (8 atoms, 196 k-points, bands at 98 k-points): 20 s on 4 vCPUs (Intel Xeon 6975P-C).", "Together these used 18 vCPU-minutes."]}}